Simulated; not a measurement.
{"formula": "SrS3", "space_group": "P-42_1m", "property": "orbital make-up of the electronic states", "method": {"name": "r²SCAN, with Löwdin's projections of the states", "program": "our DFT code", "known_error": "In our tests on 61 crystals, our DFT code and VASP agreed within 0.05 eV on a centre and 1 point on a share nine times in ten, but another choice of orbitals often changes a share by 10 to 60% of itself, and typically moves a centre by 0.1 eV, or by 0.3 for an early metal's d and 0.7 for a metal's p."}, "notes": ["Our DFT code projects the states on free atoms' orbitals, made orthogonal by Löwdin's method, and our own script averages over energy, so counts and shares are approximate.", "A shell's centre is the mean energy of the middle 80% of its filled states, over all its element's atoms, and its marks are the means around their 10% and 90% points. Its count includes its share of the bonds, so a formally empty shell has one too.", "Energies are from the valence-band top, and states are counted down to −17 eV. A shell may have gaps between its marks, so its centre is a mean and needn't be a level. Weight in a distant band can pull a mark far out, and the centre too.", "The shares of the highest filled and the lowest empty state are means over any states that are degenerate with them. Those within 0.3 eV can differ, since a flatter band nearby can outweigh that state.", "The rest of the states lies in shells that aren't named, such as most elements' outer s, or in no orbital, as between the atoms. Most metals' empty p shells aren't projected on, so their neighbours' counts and shares take in part of that weight.", "The empty d shell of Sr is projected on for the shares, and not for the counts.", "The d shell of Sr is wide enough to take in part of the neighbours' states, so its weight in the filled states can be too high.", "The remaining notes are on the crystal's structure and ground state.", "The gap in r²SCAN is typically 20 to 30% too narrow, by our tests."], "caution": "The crystal's structure or ground state is in some doubt; see the notes after the results.", "structure": {"cell": {"a": 6.752, "c": 3.96}, "sites": [["Sr", "2a", 0, 0, 0], ["S", "2c", 0, 0.5, 0.1937], ["S", "4e", 0.1847, 0.6847, 0.4736]], "relaxed_in": "r²SCAN", "starting_structure": "a calculated one from the Materials Cloud three-dimensional crystals database, as copied in the data set Massive Atomic Diversity"}, "values": {"filled_shells": {"S 3p": {"electrons_per_atom": 4.5, "centre_eV": -3.13, "lower_mark_eV": -7.3, "upper_mark_eV": -0.6}}, "shares_within_0.3_eV_of_the_valence_band_top_percent": {"S 3p": 90, "Sr 4d": 8, "the rest": 3}, "shares_within_0.3_eV_of_the_conduction_band_bottom_percent": {"S 3p": 63, "Sr 4d": 14, "the rest": 23}, "shares_of_the_highest_filled_state_percent": {"S 3p": 96, "Sr 4d": 1, "the rest": 2}, "shares_of_the_lowest_empty_state_percent": {"S 3p": 54, "Sr 4d": 23, "the rest": 23}}, "ground_state": {"method": "r²SCAN", "program": "our DFT code", "energy_above_hull_meV_per_atom": 40, "magnetic_order": "none"}, "notes_on_the_results": {"notes": ["The remaining notes are on the crystal's structure and ground state.", "Another structure of this formula, one from the Materials Project in space group Aea2, lies 7 meV per atom below the crystal."]}, "run_times": {"this_property": ["Our DFT code, r²SCAN single point with density of states, 2 runs (8 atoms, 112 k-points, 896-point k-mesh for the density of states): 7 to 12 s each on 16 vCPUs.", "Of these, the runs added for the analysis of the shells used 3.2 vCPU-minutes.", "Of these, the runs added for the analysis of the band edges used 1.9 vCPU-minutes."]}}